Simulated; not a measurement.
{"formula": "Nb6Mo5Ru", "space_group": "Immm", "property": "electric field gradients and quadrupole couplings", "method": {"name": "r²SCAN", "program": "dft", "known_error": "In our tests on 74 crystals, 83 quadrupole couplings of various elements lay typically 10% from the measured ones, and within 25% four times in five, though small ones can be far off."}, "caution": "Some of these results are doubtful; see the notes after them.", "values": {"sites": null}, "structure": {"cell": {"a": 4.538, "b": 6.415, "c": 13.621}, "sites": [["Nb", "4g", 0, 0.2498, 0], ["Nb", "8l", 0, 0.25, 0.3337], ["Mo", "2b", 0, 0.5, 0.5], ["Mo", "4i", 0, 0, 0.1666], ["Mo", "4j", 0.5, 0, 0.3346], ["Ru", "2c", 0.5, 0.5, 0]], "relaxed_in": "r²SCAN", "starting_structure": "a calculated one from the Alexandria database"}, "ground_state": {"method": "r²SCAN", "program": "dft", "energy_above_hull_meV_per_atom": 0, "magnetic_order": "none"}, "notes_on_the_results": {"notes": ["The gradients are for atoms at rest. Vzz is the tensor's principal value of largest size, in 10²¹ V/m², and η its asymmetry. C_Q is the size of eQVzz/h, for ⁹³Nb, which has spin 9/2 and Q = −320 mb (Stone, IAEA, INDC(NDS)-0833, 2021). A site's number counts its element's sites in the structure's order. None is given as a value, since a gradient at Nb didn't settle.", "The gradient at Nb1 didn't settle, since its Vzz of about +0.42 changes by 0.35 on a coarser mesh of k-points.", "The gradient at Nb2 didn't settle, since its Vzz of about −0.37 changes by 0.25 on a coarser mesh of k-points.", "Vzz at other sites: Mo1 +4.95, Mo2 +0.21, Mo3 −2.34, Ru +0.30 (with η = 0.83, so of unsure sign). Vzz at Mo2 and Ru is unsure, since it changes much with the k-points.", "At another element's site that isn't called unsure, a coarser mesh of k-points may change the gradient by up to a quarter, or by 0.04 × 10²¹ V/m² where it is small."]}, "run_times": {"this_property": ["r²SCAN single point with electric field gradients, 2 runs (12 atoms): 9 s (480 k-points) and 19 s (960 k-points) on 16 vCPUs (AMD EPYC)."]}}